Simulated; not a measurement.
{"formula": "SrAg2Se2", "space_group": "I4/mmm", "property": "band gap", "method": {"name": "HSE06, without phonons or spin–orbit coupling, but for the values that name the coupling", "program": "dft", "known_error": "In our tests on 80 compounds of Cu or Ag, HSE06 missed the measured gap by 0.35 eV on average, and was usually too narrow."}, "notes": ["HSE06's band edges were sought on its k-mesh, at points where the ground state's bands lie at or near their edges, and where its own levels pointed to a narrower gap. So a place that symmetry doesn't fix is usually taken from those bands, and is only rough.", "Coordinates of k are in the reciprocal axes of the conventional cell."], "caution": "The crystal's structure or ground state is in some doubt; see the notes after the results.", "structure": {"cell": {"a": 4.061, "c": 14.306}, "sites": [["Ag", "4d", 0, 0.5, 0.25], ["Sr", "2a", 0, 0, 0], ["Se", "4e", 0, 0, 0.3837]], "relaxed_in": "r²SCAN", "starting_structure": "a calculated one from the Alexandria database"}, "values": {"band_gap_eV": 1.25, "gap_type": "indirect", "valence_top_at": "near k = (0.33, 0, 1)", "conduction_bottom_at": "Γ", "least_direct_gap_eV": 1.46, "least_direct_gap_at": "Γ", "band_gap_with_spin_orbit_eV": 1.25}, "ground_state": {"method": "r²SCAN", "program": "dft", "energy_above_hull_meV_per_atom": 75, "band_gap_eV": 0.87, "magnetic_order": "none"}, "notes_on_the_results": {"notes": ["Spin–orbit coupling doesn't change the gap in r²SCAN on this structure, and so is taken not to change HSE06's.", "The remaining notes are on the crystal's structure and ground state.", "Another structure of this formula, one from OQMD in space group P-3m1, lies 74 meV per atom below the crystal."]}, "run_times": {"this_property": ["HSE06 single point with band energies (5 atoms, 147 k-points, bands at 5 k-points): 43 s on 16 vCPUs (Intel Xeon).", "HSE06 single point (5 atoms, 147 k-points): 18 s on 16 vCPUs (Intel Xeon).", "r²SCAN+SOC single point with band energies (5 atoms, 147 k-points, with a search for the band edges over many further k-points): 9 s on 16 vCPUs (AMD EPYC).", "Together these used 19 vCPU-minutes.", "Of these, the runs added for a study of the band edges with spin–orbit coupling (methods run: r²SCAN+SOC) used 2.4 vCPU-minutes.", "A calculation may also rest on runs that weren't added for it."]}}